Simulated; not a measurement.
{"formula": "Cs3EuSb2O6", "space_group": "P-3m1", "property": "orbital make-up of the electronic states", "method": {"name": "r²SCAN, with Löwdin's projections of the states", "program": "our DFT code", "known_error": "In our tests on 61 crystals, our DFT code and VASP agreed within 0.05 eV on a centre and 1 point on a share nine times in ten, but another choice of orbitals often changes a share by 10 to 60% of itself, and typically moves a centre by 0.1 eV, or by 0.3 for an early metal's d and 0.7 for a metal's p."}, "notes": ["Our DFT code projects the states on free atoms' orbitals, made orthogonal by Löwdin's method, and our own script averages over energy, so counts and shares are approximate.", "A shell's centre is the mean energy of the middle 80% of its filled states, over all its element's atoms, and its marks are the means around their 10% and 90% points. Its count includes its share of the bonds, so a formally empty shell has one too.", "What a shell has below the lowest energy that is counted, as in the 2s bands of N, O and F, is left out, so its count can be short.", "Energies are from the valence-band top, and states are counted down to −12 eV, or −17 for Cs 5p and Sb 5s. A shell may have gaps between its marks, so its centre is a mean and needn't be a level. Weight in a distant band can pull a mark far out, and the centre too.", "The shares of the highest filled and the lowest empty state are means over any states that are degenerate with them. Those within 0.3 eV can differ, since a flatter band nearby can outweigh that state.", "The rest of the states lies in shells that aren't named, such as most elements' outer s, or in no orbital, as between the atoms. Most metals' empty p shells aren't projected on, so their neighbours' counts and shares take in part of that weight.", "The empty d shell of Cs isn't projected on, so the other atoms' shares take in part of that weight.", "The d shell of Eu is wide enough to take in part of the neighbours' states, so its weight in the filled states can be too high.", "These states are calculated without spin–orbit coupling, which would split Cs 5p, Eu 4f and Sb 5p.", "The remaining notes are on the crystal's structure and ground state.", "r²SCAN puts Eu's filled 4f levels too high, which narrows the gap of a compound of divalent Eu or closes it, and its volume can be 5% too small. It also binds trivalent Eu too weakly, by about 0.6 eV for each Eu atom beyond its usual error, in our test against measurement.", "Beside the open 4f shell of trivalent Ce, Eu or Yb, the gap in r²SCAN usually opens at the 4f levels, and was 4 to 8 times too narrow in our tests on five oxides.", "r²SCAN can choose the wrong magnetic order, or give one to a crystal that really has none."], "caution": "The crystal's structure or ground state is in some doubt; see the notes after the results.", "structure": {"cell": {"a": 6.334, "c": 7.884}, "sites": [["Cs", "1a", 0, 0, 0], ["Cs", "2d", "1/3", "2/3", 0.3277], ["Eu", "1b", 0, 0, 0.5], ["Sb", "2d", "1/3", "2/3", 0.783], ["O", "6i", 0.1758, 0.8242, 0.671]], "relaxed_in": "r²SCAN", "starting_structure": "a guess, made by putting other elements into another crystal's structure, and relaxing or resizing it with learned potentials"}, "values": {"filled_shells": {"Cs 5p": {"electrons_per_atom": 5.9, "centre_eV": -7.34, "lower_mark_eV": -8.0, "upper_mark_eV": -6.4}, "Eu 5d": {"electrons_per_atom": 1.3, "centre_eV": -2.83, "lower_mark_eV": -6.9, "upper_mark_eV": -1.0}, "Eu 4f": {"electrons_per_atom": 6.2, "centre_eV": -0.87, "lower_mark_eV": -1.7, "upper_mark_eV": -0.2}, "Sb 5s": {"electrons_per_atom": 1.3, "centre_eV": -6.53, "lower_mark_eV": -7.9, "upper_mark_eV": -0.6}, "Sb 5p": {"electrons_per_atom": 1.8, "centre_eV": -2.99, "lower_mark_eV": -5.0, "upper_mark_eV": -0.6}, "O 2p": {"electrons_per_atom": 5.0, "centre_eV": -2.0, "lower_mark_eV": -4.7, "upper_mark_eV": -0.8}}, "shares_within_0.3_eV_of_the_valence_band_top_percent": {"Eu 4f": 49, "O 2p": 34, "Sb 5p": 7, "Sb 5s": 4, "Eu 5d": 1, "the rest": 5}, "shares_within_0.3_eV_of_the_conduction_band_bottom_percent": {"Eu 4f": 79, "O 2p": 14, "Sb 5p": 3, "Sb 5s": 1, "the rest": 3}, "shares_of_the_highest_filled_state_percent": {"Eu 4f": 40, "O 2p": 37, "Sb 5p": 10, "Sb 5s": 6, "the rest": 6}, "shares_of_the_lowest_empty_state_percent": {"Eu 4f": 91, "O 2p": 5, "Sb 5p": 1, "the rest": 2}, "other_spins_edge_below_the_valence_band_top_eV": 0.09, "other_spins_edge_above_the_conduction_band_bottom_eV": 2.82, "top_and_bottom_have_opposite_spins": false}, "ground_state": {"method": "r²SCAN", "program": "our DFT code", "energy_above_hull_meV_per_atom": 0, "magnetic_order": "ferromagnetic", "kind_of_order_is_decided_in_this_method": false}, "notes_on_the_results": {"notes": ["The highest energy at which Cs 5p holds most of the states is −6.79 eV, and the next band begins 2.65 eV above that.", "The remaining notes are on the crystal's structure and ground state.", "Its Eu has a moment of about 6 μB, which marks it as trivalent, or nearly so. The real trivalent ion has no moment in its ground state, since its orbital moment, which is left out here, cancels its spin. r²SCAN also puts its one empty majority-spin 4f level at or just above the Fermi level, which closes any real gap or makes it far too narrow.", "The magnetic order is undecided, since the lowest states are too close to rank with confidence."]}, "run_times": {"this_property": ["Our DFT code, r²SCAN single point with density of states (12 atoms, 144 k-points, 700-point k-mesh for the density of states, spin-polarised): 27 s on 16 vCPUs (AMD EPYC)."]}}